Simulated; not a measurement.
{"formula": "C12H11BrN2O2S", "space_group": "P-1", "property": "Bader charges", "method": {"name": "r²SCAN+rVV10, with Bader's analysis of the density", "program": "our DFT code", "known_error": "In our tests on over 100 crystals, our DFT code's and VASP's mean charges of an element differed by 0.01 e in the median, and by about 0.3 e at most, in perchlorates, where our DFT code's match a calculation with all the electrons."}, "notes": ["Sites are numbered by element in the order of the structure's list, and are given only where an element's atoms differ by 0.05 e or more.", "A Bader charge is not an oxidation state: in a salt it's usually smaller, and in an alloy it also counts how the atoms share the space.", "Our own script averages the atoms' charges, and gives any maximum of the density on a bond between two like atoms of a non-metal or metalloid to those atoms.", "The remaining notes are on the crystal's structure and ground state.", "In a crystal of molecules, the gap in r²SCAN+rVV10 was typically 35 to 45% narrower than by G₀W₀ in our tests."], "structure": {"cell": {"a": 5.55, "b": 9.944, "c": 11.153, "alpha": 88.85, "beta": 84.45, "gamma": 87.83}, "sites": [["C", "2i", 0.0032, 0.482, 0.2511], ["C", "2i", 0.0223, 0.3907, 0.1531], ["C", "2i", 0.0308, 0.3283, 0.57], ["C", "2i", 0.0512, 0.1046, 0.8174], ["C", "2i", 0.1004, 0.771, 0.9688], ["C", "2i", 0.1181, 0.2633, 0.9663], ["C", "2i", 0.1694, 0.9276, 0.1183], ["C", "2i", 0.199, 0.5725, 0.2575], ["C", "2i", 0.2004, 0.5088, 0.6659], ["C", "2i", 0.1972, 0.2005, 0.8584], ["C", "2i", 0.2186, 0.4134, 0.5757], ["C", "2i", 0.248, 0.8665, 0.0105], ["H", "2i", 0.034, 0.2506, 0.503], ["H", "2i", 0.109, 0.0543, 0.7336], ["H", "2i", 0.2787, 1.0022, 0.1547], ["H", "2i", 0.2976, 0.7339, 0.3569], ["H", "2i", 0.2913, 0.718, 0.8035], ["H", "2i", 0.3483, 0.5759, 0.6719], ["H", "2i", 0.3649, 0.2276, 0.8078], ["H", "2i", 0.3758, 0.4028, 0.511], ["H", "2i", 0.4169, 0.8908, 0.9592], ["H", "2i", 0.4402, 0.9571, 0.3737], ["H", "2i", 0.4969, 0.8593, 0.4799], ["O", "2i", 0.3842, 0.5739, 0.1861], ["O", "2i", 0.4677, 0.8624, 0.395], ["N", "2i", 0.1445, 0.698, 0.8649], ["N", "2i", 0.1671, 0.6625, 0.3513], ["S", "2i", 0.2569, 0.388, 0.0399], ["Br", "2i", 0.4161, 0.1842, 0.3219]], "relaxed_in": "r²SCAN+rVV10", "starting_structure": "a measured one from the Crystallography Open Database"}, "values": {"mean_charges_e": {"C": 0.21, "H": 0.26, "O": -1.23, "N": -1.35, "S": 0.46, "Br": -0.73}, "charges_of_unlike_sites_e": {"C1": 0.04, "C2": 0.38, "C3": 0.49, "C4": -0.02, "C5": 0.42, "C6": -0.22, "C7": -0.02, "C8": 1.43, "C9": -0.02, "C10": 0.01, "C11": 0.05, "C12": 0.01, "H1": 0.13, "H2": 0.08, "H3": 0.08, "H4": 0.54, "H5": 0.5, "H6": 0.1, "H7": 0.12, "H8": 0.08, "H9": 0.08, "H10": 0.6, "H11": 0.59}, "mean_basin_volumes_Å3": {"C": 9.7, "H": 4.8, "O": 18.2, "N": 13.6, "S": 21.2, "Br": 41.8}}, "ground_state": {"method": "r²SCAN+rVV10", "program": "our DFT code", "energy_above_hull_meV_per_atom": 182, "magnetic_order": "none"}, "notes_on_the_results": {"notes": ["The basins leave out 3% of the cell, where the density is under 0.001 electrons per bohr³."]}, "run_times": {"this_property": ["Our DFT code, r²SCAN+rVV10 single point with Bader charges (58 atoms, 72 k-points): 66 s on 16 vCPUs (Intel Xeon)."]}}